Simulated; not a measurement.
{"material": "amorphous C₄₂B₃₃H₂₅ at 2.004 g/cm³", "family": "covalent amorphous films", "design": {"base": "C", "second": "H", "second_percent": 25, "third": "B", "third_percent": 33, "fourth": null, "fourth_percent": 0, "packing": 79}, "nominal_atomic_percent": {"B": 33.0, "C": 42.0, "H": 25.0}, "method": "One cell of this glass, which learned potentials quenched from the melt and DFT then relaxed. One cell's values scatter about the glass's. Springs hindered gas molecules from forming while it was hot, and where there is Si they also hinder any O from bonding to C or H. The density is an input. So fast a quench leaves far more dangling bonds than a real film has, and the composition may really crystallise or unmix. VASP then calculated the cells in r²SCAN+rVV10 at one k-point, without spin. A cell counts as relaxed if no force is over 0.15 eV/Å. A learned potential proposes how the ions follow a strain or a field, and directions in which it slides are pinned. That can leave one cell's modulus a fifth too high. The moduli are Voigt's averages, an upper bound. Neighbours are counted within 0.4 Å of the sum of their covalent radii but not across four-membered rings, and their means are over the atoms other than hydrogen. The mean bond length averages each kind of bond's median, and leaves out bonds to hydrogen. The formation energy is from the elements' crystals and molecules, whose runs had their own cutoff and k-meshes, with no correction. The electrons' responses are plain r²SCAN's. The spectrum is of independent electrons on a finer mesh, with the empty bands raised by HSE06's shift. The index is at 633 nm, from ε∞ in a finite field, with that spectrum's dispersion. A defect's absorption can pull a cell's index below √ε∞.", "check_against_measurements": {"summary": "Against measurements on deposited films, at their measured densities, this method's mean error, and its root-mean-square error in a change, were: Young's modulus 15% high and 31% (9 cases, and 4 with no value); index 31% high and 76% (10 cases, and 7 with no value); dielectric constant κ 4% low and 23% (13 cases, and 1 with no value). Over amorphous materials of all sorts, they were 1% high and 2% for 50 bond lengths, and 1% high and 13% for 53 coordination numbers. The index did no better than predicting no change. No formation energy or thermal conductivity was compared.", "properties": {"Young's modulus": {"bar": "missed, with an error in a change of 31%, against a bar of 22% and 143% for predicting no change", "least_change_taken_as_resolved": "37%"}, "dielectric constant κ": {"bar": "missed, with an error in a change of 23%, against a bar of 15% and 40% for predicting no change", "least_change_taken_as_resolved": "27%"}, "mean bond length": {"bar": "missed, with an error in a change of 2.7% among films, against a bar of 2% and 22% for predicting no change", "least_change_taken_as_resolved": "4%"}, "mean coordination number": {"bar": "missed, with an error in a change of 13% (15% among films), against a bar of 10% and 69% for predicting no change", "least_change_taken_as_resolved": "17%"}}, "failed": {"refractive index": "an error in a change of 76%, against a bar of 3.5% and 18% for predicting no change"}}, "atoms_in_the_cell": {"B": 40, "C": 50, "H": 30}, "density_g_per_cm3": 2.004, "youngs_modulus_gpa": 189.03, "mean_coordination": 3.833, "mean_bond_length_angstrom": 1.608, "formation_energy_ev_per_atom": 0.205, "pressure_gpa": 1.088, "bulk_modulus_gpa": 120.673, "shear_modulus_gpa": 76.288, "failures": [], "structure_from_the_learned_potential": {"cubic_cell_side_angstrom": 9.586, "positions_angstrom": {"B": [[9.453, 5.524, 1.714], [3.179, 7.872, 0.139], [5.824, 4.516, 4.448], [0.189, 7.241, 9.144], [2.664, 7.168, 8.075], [6.397, 6.985, 2.071], [2.043, 4.782, 6.642], [5.03, 1.932, 3.068], [7.002, 1.875, 1.395], [8.423, 5.055, 3.935], [4.94, 3.001, 6.689], [6.003, 5.829, 3.242], [4.844, 0.325, 0.95], [9.246, 5.759, 7.043], [6.382, 0.628, 5.697], [8.363, 8.454, 7.455], [0.108, 0.497, 8.398], [1.442, 4.975, 3.637], [6.782, 9.532, 2.942], [8.866, 7.797, 2.128], [2.069, 0.204, 7.332], [3.044, 3.055, 8.637], [8.573, 1.198, 4.099], [2.597, 2.965, 4.083], [2.468, 0.659, 0.165], [7.272, 3.395, 2.271], [3.384, 4.246, 5.368], [4.529, 9.554, 7.772], [2.314, 6.729, 1.933], [1.179, 2.38, 0.828], [6.893, 5.167, 1.833], [0.363, 0.144, 3.69], [7.0, 2.892, 4.856], [3.743, 5.083, 0.67], [4.886, 7.958, 6.605], [3.499, 2.726, 1.621], [5.591, 4.249, 2.555], [0.967, 0.972, 5.141], [4.815, 7.108, 2.878], [2.214, 1.072, 2.703]], "C": [[4.472, 8.132, 4.007], [2.375, 3.248, 6.312], [8.309, 4.667, 2.394], [0.156, 3.329, 4.938], [5.864, 9.135, 6.767], [0.796, 5.566, 5.98], [8.754, 6.99, 7.876], [0.882, 1.949, 2.297], [3.416, 2.029, 3.092], [5.288, 0.64, 9.035], [5.048, 6.872, 7.863], [1.008, 9.446, 6.236], [6.25, 2.196, 6.099], [8.567, 2.648, 4.732], [5.111, 7.287, 1.325], [2.667, 2.231, 0.35], [0.247, 4.814, 4.687], [5.812, 0.968, 2.087], [4.034, 7.909, 8.199], [2.439, 9.255, 2.056], [1.596, 7.925, 8.888], [2.826, 4.522, 4.006], [8.869, 1.55, 9.163], [4.5, 3.927, 1.422], [3.763, 6.602, 1.171], [6.975, 9.13, 7.752], [9.048, 6.8, 0.882], [2.872, 4.626, 8.962], [7.308, 0.181, 4.439], [7.05, 5.543, 4.491], [3.432, 2.453, 7.2], [3.396, 9.248, 0.955], [2.983, 5.594, 7.709], [4.817, 4.469, 5.637], [7.368, 8.282, 2.14], [9.265, 0.009, 6.954], [1.756, 8.099, 2.399], [0.47, 8.203, 3.184], [6.726, 0.409, 8.833], [9.568, 2.812, 9.467], [1.374, 5.451, 2.134], [5.307, 4.54, 7.063], [1.448, 2.538, 5.185], [1.499, 9.519, 8.804], [9.257, 1.156, 2.639], [3.948, 7.651, 5.352], [3.409, 0.907, 7.001], [4.466, 5.606, 7.558], [6.088, 3.098, 3.555], [7.586, 1.271, 0.031]], "H": [[3.905, 8.985, 3.66], [6.953, 2.202, 6.953], [3.583, 0.765, 5.925], [7.269, 8.576, 1.086], [0.865, 2.907, 2.841], [5.1, 3.609, 0.543], [8.66, 0.811, 6.534], [8.033, 6.646, 0.554], [6.705, 5.191, 0.651], [6.985, 6.174, 5.376], [3.568, 4.838, 3.297], [1.212, 6.534, 5.683], [8.882, 0.551, 1.826], [1.686, 0.463, 3.981], [8.898, 3.517, 0.366], [2.967, 8.093, 5.514], [0.359, 3.223, 8.526], [3.761, 6.581, 5.309], [5.132, 1.733, 9.021], [8.643, 4.746, 7.283], [6.059, 6.894, 8.247], [6.372, 4.736, 7.156], [5.269, 8.133, 0.663], [0.443, 7.449, 3.985], [7.702, 8.781, 4.704], [5.481, 8.526, 4.18], [1.839, 4.584, 1.645], [7.861, 6.581, 8.341], [1.119, 8.463, 5.784], [1.829, 4.712, 9.297]]}}, "structure_relaxed_by_dft": {"cubic_cell_side_angstrom": 9.586, "positions_angstrom": {"B": [[9.454, 5.518, 1.752], [2.936, 7.837, 0.354], [5.854, 4.426, 4.439], [0.194, 7.226, 9.146], [2.687, 7.206, 8.073], [6.412, 6.899, 2.003], [2.012, 4.791, 6.704], [5.041, 1.925, 3.039], [6.992, 1.876, 1.393], [8.429, 5.028, 3.947], [4.893, 2.862, 6.397], [6.025, 5.799, 3.278], [4.847, 0.273, 0.946], [9.198, 5.77, 7.032], [6.466, 0.576, 5.633], [8.372, 8.45, 7.453], [0.071, 0.49, 8.384], [1.427, 4.983, 3.697], [6.772, 9.499, 2.9], [8.86, 7.78, 2.123], [2.072, 0.251, 7.332], [3.058, 3.09, 8.616], [8.624, 1.148, 4.105], [2.601, 2.968, 4.032], [2.464, 0.681, 0.157], [7.225, 3.383, 2.267], [3.358, 4.277, 5.399], [4.502, 9.567, 7.779], [2.291, 6.713, 1.978], [1.198, 2.365, 0.807], [6.924, 5.12, 1.803], [0.362, 0.053, 3.793], [7.045, 2.842, 4.819], [3.703, 5.105, 0.641], [4.842, 8.131, 6.578], [3.504, 2.765, 1.573], [5.593, 4.244, 2.525], [1.02, 1.002, 5.159], [4.943, 7.106, 2.973], [2.235, 1.079, 2.665]], "C": [[4.519, 8.153, 4.019], [2.344, 3.3, 6.369], [8.336, 4.656, 2.399], [0.18, 3.312, 4.95], [5.97, 9.115, 6.742], [0.774, 5.576, 6.024], [8.73, 6.996, 7.896], [0.839, 1.946, 2.275], [3.397, 2.051, 3.037], [5.285, 0.633, 9.031], [5.039, 6.964, 8.041], [1.009, 9.44, 6.232], [6.261, 2.118, 6.021], [8.614, 2.601, 4.749], [5.051, 7.259, 1.387], [2.664, 2.26, 0.318], [0.234, 4.805, 4.739], [5.791, 0.924, 2.09], [4.049, 7.996, 8.044], [2.436, 9.25, 2.102], [1.6, 7.921, 8.909], [2.844, 4.507, 4.015], [8.857, 1.522, 9.182], [4.478, 3.964, 1.406], [3.687, 6.606, 1.095], [7.01, 9.128, 7.8], [9.079, 6.79, 0.872], [2.846, 4.635, 8.951], [7.346, 0.128, 4.389], [7.066, 5.494, 4.5], [3.515, 2.488, 7.192], [3.368, 9.253, 0.964], [2.995, 5.645, 7.721], [4.844, 4.302, 5.659], [7.362, 8.237, 2.108], [9.259, 9.584, 6.942], [1.768, 8.085, 2.437], [0.446, 8.193, 3.18], [6.737, 0.38, 8.864], [9.563, 2.787, 9.458], [1.364, 5.472, 2.213], [5.332, 4.935, 6.878], [1.506, 2.547, 5.191], [1.475, 9.551, 8.815], [9.243, 1.17, 2.608], [3.957, 7.714, 5.355], [3.402, 0.929, 6.995], [4.49, 5.7, 7.633], [6.121, 3.057, 3.53], [7.59, 1.229, 0.089]], "H": [[4.0, 9.023, 3.625], [6.82, 2.109, 6.983], [3.553, 0.77, 5.909], [7.241, 8.5, 1.04], [0.821, 2.881, 2.862], [5.054, 3.644, 0.505], [8.644, 0.805, 6.529], [8.06, 6.611, 0.547], [6.754, 5.168, 0.61], [7.009, 6.133, 5.384], [3.573, 4.853, 3.3], [1.194, 6.551, 5.726], [8.998, 0.427, 1.852], [1.629, 0.455, 4.022], [8.905, 3.514, 0.352], [2.933, 8.079, 5.463], [0.372, 3.192, 8.514], [3.86, 6.623, 5.385], [5.12, 1.731, 9.028], [8.543, 4.771, 7.221], [6.088, 7.068, 8.286], [6.407, 5.026, 7.026], [5.213, 8.155, 0.785], [0.375, 7.424, 3.975], [7.716, 8.705, 4.641], [5.542, 8.503, 4.224], [1.818, 4.58, 1.756], [7.831, 6.609, 8.383], [1.136, 8.444, 5.803], [1.793, 4.709, 9.279]]}}, "run_times": ["melt and quenches on learned NEPs in LAMMPS, and an anneal on PET-MAD-S 1.6, 6 runs (120 to 121 atoms): 5,623 to 7,642 s each on 4 vCPUs (AMD EPYC).", "r²SCAN+rVV10 relaxation in VASP, 6 runs (120 to 121 atoms): 528 to 1,225 s each on 16 vCPUs (AMD EPYC, Intel Xeon).", "r²SCAN response to a field in VASP, 4 runs (120 to 121 atoms): 700 to 1,074 s each on 16 vCPUs (AMD EPYC, Intel Xeon).", "r²SCAN+rVV10 force constants in VASP, 4 runs (120 to 121 atoms): 350 to 637 s each on 16 vCPUs (AMD EPYC, Intel Xeon).", "r²SCAN+rVV10 elastic constants in VASP, 6 runs (120 to 121 atoms): 564 to 1,360 s each on 16 vCPUs (AMD EPYC, Intel Xeon).", "HSE06 levels in VASP, 4 runs (120 to 121 atoms): 44 to 71 s each on 16 vCPUs (AMD EPYC, Intel Xeon).", "r²SCAN optical spectrum in VASP, 4 runs (120 to 121 atoms): 224 to 332 s each on 16 vCPUs (AMD EPYC, Intel Xeon)."]}